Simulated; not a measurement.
{"material": "amorphous Hf₅₉Si₂₃Y₁₈ oxynitride with 24% N", "nominal_atomic_percent": {"Hf": 21.81, "N": 15.13, "O": 47.91, "Si": 8.5, "Y": 6.65}, "how_its_cells_were_made": "The learned potential PET-MAD-S 1.6 cooled 6 melts of about 100 atoms (starting temperature 4300 to 4500 K) at 96 to 99 K/ps, with its pressure corrected to DFT's, to 45% of their starting temperature, and then to 300 K in a few ps. VASP, in r²SCAN+rVV10 without spin, then relaxed each glass's atoms and volume at 0 K. Springs kept the hot anions from pairing. So fast a quench leaves more disorder than a real glass has, and the composition may really crystallise or unmix.", "cell": "Number 4 of 6. One cell's values scatter about the glass's.", "atoms_in_the_cell": {"Hf": 22, "N": 15, "O": 48, "Si": 8, "Y": 7}, "structure": {"method": "A learned potential's quench, last relaxed in r²SCAN+rVV10 by our DFT code.", "cubic_cell_side_angstrom": 10.881, "positions_angstrom": {"Hf": [[2.86, 10.48, 8.93], [0.06, 9.11, 8.76], [7.6, 0.25, 5.34], [4.62, 4.71, 10.84], [9.13, 5.02, 10.87], [4.68, 3.49, 3.82], [7.22, 1.99, 1.09], [6.69, 7.0, 9.82], [2.96, 7.73, 10.79], [10.44, 0.4, 6.51], [10.13, 0.73, 2.8], [6.03, 6.25, 5.33], [6.91, 3.23, 8.87], [9.99, 4.06, 3.29], [8.78, 7.69, 4.08], [7.06, 5.3, 2.47], [4.9, 1.23, 6.74], [4.71, 8.62, 7.23], [2.09, 1.57, 3.81], [1.61, 3.99, 1.5], [0.11, 7.11, 2.14], [7.19, 10.43, 8.63]], "N": [[0.39, 2.44, 2.68], [3.59, 4.2, 8.98], [6.36, 1.84, 5.29], [5.51, 3.64, 6.99], [4.56, 6.31, 7.02], [9.44, 0.76, 4.73], [3.33, 0.54, 2.7], [8.38, 3.68, 1.75], [10.66, 9.13, 6.74], [0.63, 5.23, 2.69], [6.03, 5.14, 9.13], [6.64, 4.44, 4.48], [6.54, 7.18, 3.41], [3.91, 9.29, 0.67], [10.43, 2.23, 7.43]], "O": [[2.59, 7.47, 5.72], [3.56, 2.25, 5.27], [8.07, 3.6, 6.86], [9.03, 9.35, 9.3], [7.95, 6.78, 5.84], [1.46, 2.89, 9.09], [5.64, 0.34, 0.92], [8.96, 5.91, 3.18], [6.34, 1.44, 8.21], [9.33, 8.55, 2.29], [6.67, 9.02, 10.79], [0.09, 3.94, 0.02], [10.11, 3.89, 5.25], [5.57, 10.09, 3.27], [2.44, 5.64, 0.26], [6.02, 3.04, 10.68], [5.17, 8.25, 5.22], [1.7, 8.11, 1.6], [2.17, 4.91, 6.64], [10.27, 6.58, 0.4], [0.48, 7.15, 8.69], [6.02, 10.34, 6.7], [3.23, 3.17, 0.33], [6.49, 8.32, 8.22], [4.8, 6.76, 10.73], [10.58, 0.23, 0.68], [5.19, 4.58, 2.05], [4.06, 5.35, 4.7], [8.72, 3.38, 9.65], [1.59, 9.28, 10.13], [8.49, 6.27, 9.24], [10.35, 4.85, 7.66], [10.77, 7.64, 4.24], [7.89, 0.79, 10.28], [0.87, 0.12, 8.4], [3.53, 10.33, 6.95], [0.88, 10.55, 3.28], [2.64, 0.99, 10.39], [5.09, 10.4, 9.33], [8.46, 0.12, 7.17], [8.21, 0.53, 2.1], [5.7, 1.95, 2.66], [3.42, 8.36, 8.78], [7.39, 6.07, 0.66], [2.86, 3.36, 3.03], [1.36, 0.85, 5.62], [3.48, 1.68, 8.24], [7.53, 9.28, 4.51]], "Si": [[2.98, 2.55, 9.67], [6.75, 3.39, 5.83], [4.8, 4.87, 7.96], [5.27, 9.89, 0.01], [9.75, 3.6, 6.8], [3.17, 5.99, 5.96], [4.94, 0.49, 2.43], [6.07, 8.72, 3.94]], "Y": [[9.5, 6.82, 7.43], [1.92, 10.38, 1.23], [8.71, 9.81, 0.61], [1.31, 9.03, 5.09], [1.86, 2.7, 6.89], [10.48, 1.9, 9.78], [1.34, 5.19, 9.1]]}}, "density": {"method": "The volume that VASP's r²SCAN+rVV10 gave after the learned potential's quench.", "known_error": "It was 4% from the measured density (root mean square) in 45 oxide glasses and dense films.", "g_per_cm3": 7.41}, "thermal_conductivity": {"method": "Calculated by the harmonic theory of Allen and Feldman, in r²SCAN+rVV10 without spin, by our plane-wave PAW DFT code. That relaxed the cell's atoms again at its volume, to 0.003 eV/Å, and found its force constants by perturbation theory, at 500 eV and Γ. They were interpolated to 4×4×4 wavevectors, with the long-ranged forces of the Born charges. A mode's diffusivity sums its couplings to the others by the heat flux, and we gave that sum's delta function a Gaussian's standard deviation of 1.2 meV, which is four spacings of the lower half of the modes. The modes have Bose–Einstein statistics, and the structure is frozen at every temperature. Anharmonicity, the long free paths of sound waves, any electrons' heat and a film's interfaces are left out.", "known_error": "It usually reads low, and it failed its check on films. For about 55 bulk oxide glasses at room temperature, it gave a median 0.8 of the measured value, and 0.65 to 1.1 for eight in ten. About a quarter of those were measured as diffusivities, which we multiplied by our own heat capacities. For 19 oxide and nitride films the median was 0.8 too, but that range was 0.5 to 1.6, and it predicted the changes between one laboratory's films no better than assuming none. In–Zn and In–Ga–Zn oxides read 0.45 to 0.75, and no oxide of Hf or Zr could be checked. Other temperatures are nearly unchecked, and the cold values can be much lower still, as Si₃N₄'s was at 100 K.", "at_300_k_w_per_m_k": 0.76, "along_x_y_and_z_at_300_k_w_per_m_k": [0.797, 0.777, 0.707], "by_temperature_w_per_m_k": {"100 K": 0.385, "150 K": 0.525, "200 K": 0.629, "250 K": 0.705, "300 K": 0.76, "400 K": 0.83, "500 K": 0.869, "600 K": 0.893}}, "dielectric_response": {"method": "Perturbation theory in r²SCAN+rVV10 by our DFT code, on a shifted 2×2×2 mesh, with the ions' part from the harmonic modes at Γ. One soft mode can dominate that part in a cell.", "known_error": "These weren't themselves checked against measurements. In 356 oxide cells both constants were a median 2% above those of a method in VASP, whose static constant erred by about 25% against measured oxides. That one was 1.6 to 1.8 times too high for five of nine films with much La or Zr, and only 0.4 to 0.6 of the four highest measured constants, those of Nb₂O₅, SrTa₂O₆, LaLuO₃ and a bismuth borate.", "electronic_dielectric_constant": 4.42, "static_dielectric_constant": 17.2, "mean_born_charges_e": {"Hf": 4.76, "N": -2.83, "O": -2.44, "Si": 3.45, "Y": 3.89}}, "run_times": ["r²SCAN+rVV10 relaxation, perturbation theory with a field and Allen–Feldman sums in our DFT code (100 atoms): 805 s on 16 vCPUs (AMD EPYC)."]}